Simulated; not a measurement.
{"formula": "Sr2MgPd3Sb4", "space_group": "P-4m2", "property": "Bader charges", "method": {"name": "r²SCAN, with Bader's analysis of the density", "program": "our DFT code", "known_error": "In our tests on over 100 crystals, our DFT code's and VASP's mean charges of an element differed by 0.01 e in the median, and by about 0.3 e at most, in perchlorates, where our DFT code's match a calculation with all the electrons."}, "notes": ["Sites are numbered by element in the order of the structure's list, and are given only where an element's atoms differ by 0.05 e or more.", "A Bader charge is not an oxidation state: in a salt it's usually smaller, and in an alloy it also counts how the atoms share the space.", "Our own script averages the atoms' charges, and gives any maximum of the density on a bond between two like atoms of a non-metal or metalloid to those atoms.", "Electrons between the atoms, as in an electride, count as an atom's unless the density has a maximum there.", "The values leave out spin–orbit coupling."], "structure": {"cell": {"a": 4.607, "c": 11.438}, "sites": [["Sr", "2g", 0, 0.5, 0.2554], ["Mg", "1a", 0, 0, 0], ["Pd", "1b", 0.5, 0.5, 0], ["Pd", "2g", 0, 0.5, 0.6245], ["Sb", "1c", 0.5, 0.5, 0.5], ["Sb", "1d", 0, 0, 0.5], ["Sb", "2g", 0, 0.5, 0.858]], "relaxed_in": "r²SCAN", "starting_structure": "a calculated one from the Alexandria database"}, "values": {"mean_charges_e": {"Sr": 1.44, "Mg": 1.57, "Pd": -0.73, "Sb": -0.56}, "charges_of_unlike_sites_e": {"Sb1": 0.02, "Sb2": 0.01, "Sb3": -1.13}, "mean_basin_volumes_Å3": {"Sr": 20.0, "Mg": 6.9, "Pd": 23.9, "Sb": 31.1}}, "ground_state": {"method": "r²SCAN", "program": "our DFT code", "energy_above_hull_meV_per_atom": 33, "magnetic_order": "none"}, "run_times": {"this_property": ["Our DFT code, r²SCAN single point with Bader charges (10 atoms, 384 k-points): 44 s on 4 vCPUs (AMD EPYC)."]}}